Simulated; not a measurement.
{"material": "amorphous SiO₂/largely crystalline HfO₂ with an oxide layer of 75% Ba and 25% Eu", "family": "dipole layers between amorphous silica and largely crystalline hafnia", "design": {"dopant": "Eu", "codopant": "Ba", "share": 75}, "added_cations_1e14_per_cm2": {"Ba": 5.44, "Eu": 1.81}, "method": "Learned potentials made this structure. NEP89 quenched the two films, and PET-MAD relaxed them, and then, with every mass set to 25 u, melted the middle of the stack at 5000 K, held it at 3200 K for 4.5 ps, cooled it to 1400 K in 9 ps and then to 100 K, and relaxed it. r²SCAN in VASP at 420 eV (PAW, Γ point, dipole correction) then relaxed it for up to 12 steps, towards 0.12 eV/Å. Atoms tagged 0 stayed where the potentials put them, and those tagged 2 moved as one body. A threshold shift is the vacuum step of a blank, which is the same stack with a layer of HfO₂, less this stack's. The learned potential is poor for open 4f shells, so it melted Y in place of Eu, and only the DFT relaxation tells the two apart. There Eu is trivalent, with its 4f electrons held in the core, so their levels are left out of the gap. Our DFT code has no PAW file of Eu, Gd or Yb with 4f in the core, so VASP calculated these cells. The undoped ones are our DFT code's.", "check_against_measurements": "This method missed its check: for six elements, differences between mean shifts were 0.32 V off, where 0.25 was allowed and predicting no change gives 0.44. That supports a large change's direction, and not its size. The other quantities are unchecked. No measured shift was compared for Ba. No measured shift was compared for Eu.", "limits": "There is no silicon channel, gate metal or fixed charge, and the layer was put at the interface by hand. The potentials have no explicit long-range electrostatics. PET-MAD's energies favour large dipoles more than r²SCAN's do, so it probably exaggerates differences between layers. The slab's free faces can set its gap. The melt's height is fixed by an assumed volume for each oxide, which the added thickness mostly repeats.", "note": "This is one small glass. Its step scatters from glass to glass by 0.6 to 1.2 V, depending on the layer, so only the mean of many is a prediction. A state's shares are of its weight inside VASP's PAW spheres, and another division would give other shares.", "zero_of_the_shifts": "The blank only adds HfO₂ to HfO₂, which should shift nothing, yet its vacuum step lies 0.26 ± 0.05 V from that of the stack with no layer, for an unknown cause. So the zero of these shifts is unsure by about that much, and those from the blank were mostly more negative than the measured ones.", "threshold_shift_of_all_cells_V": {"mean": -1.198, "standard_error": 0.086, "cells": 127, "mean_from_the_stack_with_no_layer": -0.934}, "r2SCAN": {"vacuum_step_hafnia_less_silica_eV": -1.573, "slab_gap_eV": 4.162, "highest_filled_state_shares": {"Si": 0.0, "O": 0.96, "Hf": 0.0, "Ba": 0.03, "Eu": 0.0}, "lowest_empty_state_shares": {"Si": 0.0, "O": 0.15, "Hf": 0.85, "Ba": 0.0, "Eu": 0.0}, "threshold_shift_V": -0.027, "largest_force_left_eV_per_angstrom": 0.913, "dopants": {"Ba": {"effective_coordination_number": 6.32, "oxygen_bond_angstrom": 2.701, "share_of_its_oxygens_on_Si": 0.62, "share_of_its_oxygens_on_Hf": 0.48}, "Eu": {"effective_coordination_number": 5.69, "oxygen_bond_angstrom": 2.333, "share_of_its_oxygens_on_Si": 0.42, "share_of_its_oxygens_on_Hf": 0.58}}, "Si_O_Si_bridges": 40, "oxygens_on_one_Si": 16, "O_O_bonds": 0}, "structure_from_the_learned_potentials": {"cell_angstrom": [10.5, 10.5, 30.0], "elements": "Si Si Si Si O Si O O O O O O O O Si O Si O O O O Si Si O Si O Si Si O Si O Si O O Si O O Si Si O Si O O O Si O Si O O O O O O O O Si O O O Si O O O O O O Si O O O Si O O O O Hf Hf Hf O O Hf O Hf O Hf O O Hf O O Hf Hf O O Hf Hf O O Hf Hf O O O O Hf O O Hf O Hf O O Hf O O O O O O O Hf O O O O Hf Hf O O O O O Hf Hf O O O O O O O O Hf Hf O O O O Ba Ba O Ba Ba Eu Ba Ba O O Eu O O", "tags": "10110101010010101001100110010000001010010001110011011111001011010101111012222222211112211112212111111122111221212121221211121121221112221212222211111111111111111", "positions_angstrom": [[2.166, 7.14, 17.163], [0.029, 0.477, 6.486], [3.481, 0.889, 14.806], [1.325, 1.14, 10.105], [0.359, 4.674, 5.847], [8.73, 3.033, 13.889], [9.82, 3.483, 7.869], [7.437, 2.431, 13.119], [0.684, 6.24, 8.057], [6.596, 6.938, 15.505], [0.181, 1.954, 5.835], [3.672, 9.9, 8.138], [0.142, 7.443, 10.186], [10.15, 7.222, 5.858], [4.552, 3.939, 9.794], [7.643, 7.976, 5.936], [10.352, 6.04, 9.422], [6.54, 6.491, 7.734], [8.519, 3.264, 5.566], [5.885, 0.156, 9.589], [3.428, 10.409, 13.432], [5.299, 6.483, 8.746], [2.772, 0.63, 7.537], [4.001, 2.387, 14.574], [8.33, 8.882, 11.692], [7.267, 3.893, 7.788], [9.726, 9.904, 9.007], [2.713, 5.215, 11.851], [4.418, 3.445, 8.237], [9.18, 8.419, 6.362], [9.658, 9.838, 5.687], [4.358, 3.107, 6.667], [4.987, 6.878, 5.655], [2.139, 1.494, 8.765], [0.358, 3.645, 11.543], [1.559, 10.446, 6.695], [9.798, 8.318, 12.372], [0.732, 6.16, 6.427], [6.57, 6.749, 6.146], [5.175, 7.996, 9.327], [3.713, 6.039, 6.318], [9.44, 8.628, 7.982], [3.912, 6.239, 7.922], [5.302, 2.946, 10.792], [4.733, 9.572, 9.44], [1.634, 6.49, 12.039], [8.556, 4.02, 8.743], [9.779, 0.637, 7.931], [1.698, 8.602, 17.684], [7.575, 10.117, 12.438], [2.232, 6.563, 5.925], [0.338, 2.283, 10.664], [5.527, 5.314, 9.819], [1.717, 8.996, 12.033], [8.2, 3.158, 10.065], [2.878, 10.091, 11.936], [7.074, 5.351, 5.495], [8.817, 5.601, 9.066], [9.745, 3.614, 12.717], [9.993, 3.36, 6.258], [0.252, 4.843, 10.457], [2.354, 0.972, 11.33], [3.708, 4.437, 5.97], [0.607, 10.202, 9.826], [3.584, 1.677, 6.578], [1.743, 3.956, 12.381], [7.146, 3.866, 6.164], [3.161, 4.637, 10.37], [4.041, 9.507, 10.983], [8.647, 9.706, 10.216], [0.703, 7.799, 11.68], [5.812, 2.971, 5.933], [1.231, 6.486, 16.07], [0.714, 6.64, 24.452], [7.718, 6.64, 24.445], [4.217, 0.021, 22.974], [5.966, 2.686, 24.075], [7.717, 0.023, 22.976], [5.967, 4.156, 22.682], [9.469, 6.684, 22.489], [9.466, 2.685, 24.081], [10.079, 0.703, 17.985], [6.012, 1.593, 20.33], [7.706, 2.812, 20.771], [5.495, 6.6, 17.01], [5.968, 6.684, 22.489], [9.468, 4.156, 22.691], [4.411, 4.26, 19.009], [4.648, 4.724, 16.957], [4.403, 2.851, 20.495], [7.562, 9.44, 19.13], [7.717, 5.271, 22.972], [7.713, 3.833, 24.502], [7.866, 0.271, 20.728], [0.717, 5.273, 22.977], [7.763, 4.271, 19.359], [3.715, 7.399, 16.634], [7.484, 8.151, 20.626], [0.632, 4.211, 18.979], [2.622, 1.818, 20.386], [4.656, 0.139, 15.64], [2.287, 6.111, 18.494], [2.464, 1.436, 22.492], [2.466, 9.409, 22.691], [9.49, 1.724, 20.429], [0.433, 0.24, 20.8], [9.362, 5.552, 18.635], [0.715, 0.023, 22.978], [5.969, 1.433, 22.492], [5.859, 7.007, 20.379], [2.463, 6.687, 22.494], [0.813, 5.502, 20.711], [4.217, 5.272, 22.973], [0.723, 3.533, 16.963], [4.218, 6.638, 24.447], [6.354, 0.491, 18.642], [9.466, 9.408, 22.686], [4.218, 3.831, 24.5], [2.577, 3.446, 18.931], [5.968, 9.405, 22.685], [0.328, 1.723, 16.413], [0.98, 8.176, 20.303], [7.681, 5.55, 20.872], [0.716, 1.39, 24.452], [6.123, 5.67, 18.832], [0.679, 9.762, 18.99], [2.467, 2.685, 24.078], [9.503, 2.01, 14.953], [7.715, 9.082, 24.502], [0.714, 9.083, 24.503], [4.274, 0.408, 20.816], [2.202, 0.637, 18.867], [2.475, 6.905, 20.42], [2.466, 7.935, 24.079], [4.217, 9.08, 24.501], [0.717, 3.833, 24.505], [9.352, 8.724, 18.704], [7.717, 1.39, 24.451], [4.211, 5.495, 20.712], [4.216, 1.389, 24.446], [2.467, 4.158, 22.688], [9.466, 1.436, 22.495], [5.967, 7.934, 24.075], [9.466, 7.934, 24.075], [6.218, 8.124, 18.316], [0.736, 2.804, 20.511], [3.955, 5.476, 12.82], [7.361, 7.598, 11.808], [2.698, 4.499, 15.019], [5.707, 8.731, 13.604], [9.351, 3.079, 18.883], [6.19, 2.393, 15.882], [4.134, 9.81, 17.992], [9.513, 7.039, 20.297], [9.198, 6.29, 15.92], [6.682, 5.056, 12.187], [6.142, 3.13, 18.709], [8.203, 4.28, 14.784], [7.011, 1.478, 10.959], [4.135, 7.998, 20.143], [1.982, 0.983, 15.541]]}, "structure_after_r2SCAN": {"cell_angstrom": [10.5, 10.5, 30.0], "elements": "Si Si Si Si O Si O O O O O O O O Si O Si O O O O Si Si O Si O Si Si O Si O Si O O Si O O Si Si O Si O O O Si O Si O O O O O O O O Si O O O Si O O O O O O Si O O O Si O O O O Hf Hf Hf O O Hf O Hf O Hf O O Hf O O Hf Hf O O Hf Hf O O Hf Hf O O O O Hf O O Hf O Hf O O Hf O O O O O O O Hf O O O O Hf Hf O O O O O Hf Hf O O O O O O O O Hf Hf O O O O Ba Ba O Ba Ba Eu Ba Ba O O Eu O O", "tags": "10110101010010101001100110010000001010010001110011011111001011010101111012222222211112211112212111111122111221212121221211121121221112221212222211111111111111111", "positions_angstrom": [[3.546, 6.249, 16.099], [0.029, 0.477, 6.486], [3.975, -0.006, 14.412], [1.391, 1.122, 10.142], [0.359, 4.674, 5.847], [9.214, 2.929, 14.006], [9.82, 3.483, 7.869], [7.892, 2.507, 13.159], [0.684, 6.24, 8.057], [7.638, 6.003, 14.15], [0.181, 1.954, 5.835], [3.672, 9.9, 8.138], [0.07, 7.459, 10.156], [10.15, 7.222, 5.858], [4.562, 3.972, 9.785], [7.643, 7.976, 5.936], [10.349, 6.046, 9.405], [6.54, 6.491, 7.734], [8.519, 3.264, 5.566], [5.628, 0.076, 9.913], [3.644, 9.665, 13.042], [5.299, 6.483, 8.746], [2.772, 0.63, 7.537], [4.74, 1.327, 14.037], [8.24, 8.838, 11.619], [7.267, 3.893, 7.788], [9.726, 9.904, 9.007], [2.798, 5.371, 11.701], [4.418, 3.445, 8.237], [9.18, 8.419, 6.362], [9.658, 9.838, 5.687], [4.358, 3.107, 6.667], [4.987, 6.878, 5.655], [2.139, 1.494, 8.765], [0.54, 3.709, 11.574], [1.559, 10.446, 6.695], [9.599, 8.079, 12.384], [0.732, 6.16, 6.427], [6.57, 6.749, 6.146], [5.281, 8.005, 9.235], [3.713, 6.039, 6.318], [9.44, 8.628, 7.982], [3.912, 6.239, 7.922], [5.275, 2.988, 10.833], [4.601, 9.452, 9.426], [1.634, 6.562, 11.997], [8.556, 4.02, 8.743], [9.779, 0.637, 7.931], [3.173, 7.719, 16.628], [7.516, 9.968, 12.539], [2.232, 6.563, 5.925], [0.472, 2.288, 10.8], [5.563, 5.314, 9.806], [1.328, 9.103, 12.057], [8.236, 3.155, 10.074], [2.74, 9.795, 11.739], [7.074, 5.351, 5.495], [8.817, 5.601, 9.066], [10.047, 3.841, 12.892], [9.993, 3.36, 6.258], [0.252, 4.865, 10.471], [2.494, 0.842, 11.304], [3.708, 4.437, 5.97], [0.609, 10.23, 9.813], [3.584, 1.677, 6.578], [1.982, 4.024, 12.285], [7.146, 3.866, 6.164], [3.139, 4.725, 10.211], [3.533, 9.0, 10.6], [8.657, 9.806, 10.248], [0.553, 7.763, 11.675], [5.812, 2.971, 5.933], [2.52, 5.743, 15.008], [2.177, 5.616, 23.308], [9.181, 5.616, 23.301], [5.68, -1.003, 21.83], [7.43, 1.661, 22.931], [9.18, -1.001, 21.832], [7.43, 3.132, 21.538], [10.932, 5.66, 21.345], [10.929, 1.661, 22.937], [11.044, -0.354, 17.406], [7.47, 0.59, 19.2], [9.194, 1.826, 19.468], [6.934, 5.481, 15.823], [7.431, 5.66, 21.345], [10.93, 3.132, 21.547], [5.86, 3.219, 17.933], [5.917, 3.719, 15.948], [5.81, 1.783, 19.393], [9.095, 8.46, 17.933], [9.18, 4.247, 21.828], [9.176, 2.809, 23.358], [9.265, -0.752, 19.629], [2.18, 4.249, 21.833], [9.189, 3.285, 18.025], [5.136, 6.365, 15.634], [8.932, 7.177, 19.436], [2.103, 3.318, 17.903], [3.993, 0.844, 19.273], [5.095, -0.968, 15.067], [3.571, 5.167, 17.397], [3.926, 0.412, 21.348], [3.929, 8.385, 21.547], [10.907, 0.686, 19.245], [1.932, -0.75, 19.728], [10.861, 4.543, 17.6], [2.178, -1.001, 21.834], [7.432, 0.409, 21.348], [7.42, 5.904, 19.28], [3.926, 5.663, 21.35], [2.305, 4.525, 19.646], [5.68, 4.248, 21.829], [2.049, 2.846, 15.911], [5.682, 5.614, 23.304], [7.807, -0.552, 17.508], [10.929, 8.383, 21.542], [5.681, 2.806, 23.356], [3.995, 2.488, 17.843], [7.431, 8.381, 21.541], [0.99, 1.184, 15.831], [2.515, 7.232, 19.176], [9.094, 4.497, 19.675], [2.179, 0.366, 23.308], [7.542, 4.631, 17.705], [2.102, 8.794, 17.912], [3.93, 1.661, 22.934], [10.118, 1.578, 14.439], [9.178, 8.057, 23.358], [2.177, 8.059, 23.359], [5.727, -0.637, 19.694], [3.579, -0.314, 17.763], [3.94, 5.884, 19.33], [3.928, 6.911, 22.935], [5.68, 8.056, 23.358], [2.18, 2.809, 23.361], [10.852, 7.614, 17.464], [9.18, 0.366, 23.307], [5.647, 4.439, 19.614], [5.679, 0.364, 23.303], [3.93, 3.134, 21.545], [10.929, 0.412, 21.351], [7.43, 6.91, 22.931], [10.929, 6.91, 22.931], [7.845, 7.082, 17.011], [2.103, 1.829, 19.34], [4.154, 5.674, 12.467], [7.306, 7.595, 11.288], [3.894, 3.623, 14.219], [5.483, 7.79, 13.115], [10.811, 2.053, 17.573], [7.074, 0.822, 15.083], [5.591, 8.629, 17.35], [10.987, 6.077, 19.187], [10.524, 5.947, 15.153], [7.392, 5.064, 11.749], [7.516, 2.06, 17.6], [9.005, 3.735, 15.409], [6.935, 1.413, 11.075], [5.676, 6.875, 19.132], [2.492, 0.197, 15.098]]}, "run_times": ["melt and quench of 2 cells with the learned potential PET-MAD, 64 runs (161 atoms): 1,944 to 5,264 s each on 4 vCPUs (AMD EPYC, Intel Xeon).", "r²SCAN relaxation in VASP, 128 runs (161 atoms): 1,142 to 6,429 s each on 16 vCPUs (AMD EPYC, Intel Xeon).", "HSE06 single point in VASP, 4 runs (161 atoms): 1,401 to 2,580 s each on 16 vCPUs (AMD EPYC)."]}